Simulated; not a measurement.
{"formula": "Cu9Ta16O48", "space_group": "Fmmm", "property": "relaxed structure and formation energy", "method": {"name": "r²SCAN", "program": "dft", "known_error": "On oxides and halides in our tests, it missed measured formation enthalpies by 0.07 eV per atom and volumes by 1% on average. Its competing phases and elements may have used any of our builds. Put on one zero, their energies agreed within 0.13 meV per atom in nine of ten, but about one magnetic run in fifty ended in another state."}, "notes": ["A learned potential took the relaxation's first steps, and DFT finished it. No distortion of lower symmetry was looked for, except any that an order of spins or orbitals brings, so the crystal may be unstable against one.", "The values with spin–orbit coupling rest on a further run, with no atom moved and the spins started along c. All the others leave it out.", "The hull is built from a list of measured and predicted phases of these elements, in the same method. Most of those were relaxed by a learned potential and then loosely by DFT, which in a few left the potential's cell as it was.", "In our tests the cohesive energies of 22 transition metals missed by 0.4 eV per atom on average, and a compound carries its elements' errors in proportion.", "The states at the Fermi level are averaged over about 0.1 eV.", "A label such as Cu1 counts that element's sites, in the structure's order.", "The formation energy is relative to fcc Cu, bcc Ta and O₂ molecules.", "Our list of phases has no other structure of this formula, so none was compared.", "The relaxed crystal is itself among the listed phases, one from the Materials Project.", "r²SCAN binds monovalent Cu in oxides too weakly against divalent Cu and the metal, by about 0.1 eV for each Cu atom in our test against measurement. So it makes Cu₂O unstable against CuO and Cu, though the real one is stable.", "Without a U, r²SCAN can turn an insulating oxide or halide with moments into a metal.", "r²SCAN can give a metal moments that are too large, or that the real one lacks, and can choose the wrong order."], "caution": "Some of these results are doubtful; see the notes after them.", "values": {"formation_energy_eV_per_atom": -2.536, "energy_above_hull_meV_per_atom": 4, "cohesive_energy_eV_per_atom": 6.63, "band_gap_eV": 0.0, "states_at_fermi_level_per_eV_per_atom": 0.2, "unenhanced_sommerfeld_coefficient_mJ_per_K2_per_mol_of_atoms": 0.47, "density_g_per_cm3": 8.24, "volume_Å3_per_atom": 11.69, "magnetic_order": "ferromagnetic", "kind_of_order_is_decided_in_this_method": false, "net_moment_μB_per_formula_unit": 7.0, "formation_energy_with_spin_orbit_eV_per_atom": -2.533, "band_gap_with_spin_orbit_eV": 0.0, "states_at_fermi_level_with_spin_orbit_per_eV_per_atom": 0.2, "dimensions_of_bonding": 3, "is_polar": false, "nearest_neighbours_Å": {"Ta–O": 1.92, "Cu–O": 1.98}, "neighbours": {"Cu1, Cu2 and Cu5": "8 O (4 at 1.99 to 2.00 and 4 at 2.77 to 2.81 Å) [CuO₄ square, angles 86 to 94°; more O from 3.17 Å]", "Cu3 and Cu4": "8 O (4 at 1.98 to 1.99 and 4 at 2.71 to 2.76 Å) [CuO₄ square]", "Ta1 and Ta2": "6 O at 1.92 to 2.04 Å [TaO₆ octahedron, angles 85 to 95°]", "O1, O2 and O4": "2 Ta at 1.92 Å (146 to 151° apart) and 1 Cu at 2.75 to 2.78 Å", "O3, O5, O7 and O9": "2 Cu (1 at 1.98 to 2.00 and 1 at 2.71 to 2.81 Å) and 2 Ta at 1.99 to 2.04 Å", "O6 and O8": "2 Ta at 1.97 to 2.03 Å and 1 Cu at 1.99 to 2.00 Å"}, "shortest_distances_of_other_pairs_Å": {"Cu–Ta": 3.24, "Ta–Ta": 3.67, "Cu–Cu": 3.74}, "lowest_mixture_of_other_formulas": [{"formula": "Ta2O5", "space_group": "C2/c", "share_of_atoms": 0.767, "formation_energy_eV_per_atom": -3.09, "structure_is_by_analogy": true}, {"formula": "CuO", "space_group": "C2/c", "share_of_atoms": 0.219, "formation_energy_eV_per_atom": -0.771, "structure_is_from": "the Materials Project"}, {"formula": "Cu", "share_of_atoms": 0.014}], "energy_above_that_mixture_meV_per_atom": 4}, "structure": {"cell": {"a": 15.035, "b": 15.06, "c": 15.076}, "sites": [["Cu", "4a", 0, 0, 0], ["Cu", "8d", 0.25, 0, 0.25], ["Cu", "8f", 0.25, 0.25, 0.25], ["Cu", "8g", 0.2486, 0, 0], ["Cu", "8h", 0, 0.2504, 0], ["Ta", "32p", 0.122, 0.1233, 0.3755], ["Ta", "32p", 0.1239, 0.127, 0.1261], ["O", "16m", 0, 0.1461, 0.1521], ["O", "16m", 0, 0.1476, 0.347], ["O", "16n", 0.0944, 0, 0.0933], ["O", "16n", 0.0998, 0, 0.3979], ["O", "16o", 0.0971, 0.1598, 0], ["O", "16o", 0.0974, 0.3413, 0], ["O", "32p", 0.1558, 0.0929, 0.2494], ["O", "32p", 0.1585, 0.2498, 0.3452], ["O", "32p", 0.2494, 0.0951, 0.0908]], "relaxed_in": "r²SCAN", "before_relaxation": {"source": "a calculated one from the Materials Project", "space_group": "Fmmm", "cell": {"a": 15.165, "b": 15.206, "c": 15.232}, "sites": [["Cu", "4a", 0, 0, 0], ["Cu", "8d", 0.25, 0, 0.25], ["Cu", "8f", 0.25, 0.25, 0.25], ["Cu", "8g", 0.2486, 0, 0], ["Cu", "8h", 0, 0.2503, 0], ["Ta", "32p", 0.1221, 0.1233, 0.3755], ["Ta", "32p", 0.1238, 0.1269, 0.1261], ["O", "16m", 0, 0.1464, 0.152], ["O", "16m", 0, 0.1472, 0.3473], ["O", "16n", 0.0942, 0, 0.094], ["O", "16n", 0.0997, 0, 0.3974], ["O", "16o", 0.0973, 0.1597, 0], ["O", "16o", 0.0973, 0.3415, 0], ["O", "32p", 0.1552, 0.0929, 0.2494], ["O", "32p", 0.1581, 0.2498, 0.3454], ["O", "32p", 0.2494, 0.0957, 0.0909]]}}, "notes_on_the_results": {"notes": ["Through its 8 O, each Cu shares edges with 1 to 4 Cu and 8 Ta. Through its 6 O, Ta1 shares edges with 4 Cu, and corners with 6 Ta (Ta–O–Ta 139 to 151°). Through its 6 O, Ta2 shares edges with 5 Cu, and corners with 6 Ta (Ta–O–Ta 139 to 151°).", "The magnetic order is undecided, since the lowest states are too close to rank with confidence.", "Its Fermi level lies about 0.4 eV above a gap of about 0.7 eV, with 2 electrons between them for every 73 atoms, and about 0.5 eV below a gap of about 0.9 eV, with 7 holes between them for every 73 atoms."]}, "run_times": {"relaxation_and_ground_state": ["The learned potential PET-MAD, first guess at the structure, which DFT may not use (73 atoms): 18 s on 4 vCPUs (AMD EPYC).", "r²SCAN single point (73 atoms, 16 k-points, spin-polarised): 4.1 min on 4 vCPUs (Intel Xeon).", "r²SCAN single point (73 atoms, 5×5×5 k-mesh, spin-polarised): 88 s on 16 vCPUs (AMD EPYC).", "r²SCAN relaxation (73 atoms, 4×4×4 k-mesh, spin-polarised, 4 steps): 99 s on 16 vCPUs (AMD EPYC).", "r²SCAN single point, 21 runs: from 14 s (73 atoms, 3×3×3 k-mesh, spin-polarised, light settings) to 4.0 min (73 atoms, 5×5×5 k-mesh, spin-polarised) on 16 vCPUs, summing to 23 min.", "r²SCAN single point with band energies (73 atoms, 5×5×5 k-mesh, bands at 71 k-points, spin-polarised): 4.3 min on 16 vCPUs (AMD EPYC).", "r²SCAN single point with band energies (73 atoms, 5×5×5 k-mesh, bands at 4 k-points, spin-polarised): 6 s on one H100 GPU.", "r²SCAN single point with density of states (73 atoms, 3×3×3 k-mesh, 6×6×6 k-mesh for the density of states, spin-polarised): 92 s on 16 vCPUs (Intel Xeon).", "r²SCAN+SOC single point with density of states (73 atoms, 3×3×3 k-mesh, 6×6×6 k-mesh for the density of states): 2.0 min on one H100 GPU.", "Together these used 8.7 vCPU-hours and 2.1 min of an H100."]}}